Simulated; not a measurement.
{"material": "amorphous AlScO₃ on In₂AsP", "family": "amorphous insulators on silicon, germanium and other cubic channels", "design": {"channel": "In2AsP", "host": "Al", "guest": "Sc", "share": 0.5, "nitrogen": 0}, "what": "one periodic stack of amorphous AlScO₃ and In₂AsP(001), with two interfaces", "formula": "Al33In48Sc33As20O111P20", "method": "A stack is periodic, with two abrupt interfaces on In₂AsP(001), and has no native oxide, interlayer, hydrogen or fixed charge. Both of the channel's faces end in In. The insulator has just enough extra anions to take the electrons of the faces' cut bonds. The channel is an unstrained, ordered cell of eight atoms, and not a random alloy. The insulator was melted and quenched between the faces by the learned potential PET-MAD, with every mass set to 25 u, under restraints that keep the channel whole, its back bonds free of anions, the anions apart and the film unpolarised. Then r²SCAN relaxed it for up to about eight steps at one k-point, with the channel's inner planes held, and lined up the two sides by the potentials at their atoms. The insulator's edges are medians over 6 cells of the glass alone, which PET-MAD quenched and r²SCAN relaxed. They are from PBE0 with 1/ε∞ of exact exchange, in one snapshot of PET-MAD's zero-point and 300 K vibrations. The channel's edges are HSE06's at r²SCAN's lattice, with the valence edge raised as spin–orbit coupling raises r²SCAN's. The code is our DFT code, but for the channel's lattice and spin–orbit shift and the glass's ε∞, which are VASP's.", "check_against_measurements": {"summary": "This method failed its check, against internal photoemission from one group on 12 channels and photoemission from seven groups on silicon. Between channels, a change in the insulator's conduction edge over the channel's valence edge was 0.68 eV off (root mean square), where 0.5 was allowed and predicting no change gives 0.70. A change of insulator was 0.69 eV off for electrons, against 0.64, and 0.87 for holes, against 0.92. Without silica, both were about twice as far off as predicting no change. Against internal photoemission, the conduction edges of insulators other than silica lay 0.5 eV too low on silicon, on average, and 0.5 eV too high on germanium. Barriers for holes were 0.7 eV too high on average, and Al₂O₃'s and HfO₂'s on silicon 0.9 to 2.3 eV too high. Nine of the alloy channels weren't compared, SiGe among them. The channel's gap, which the barrier for electrons subtracts, is unchecked, as are the density, the permittivity and the bonds.", "properties": {}}, "caveats": ["The potential feels no long-range field, and it sets where the ions near the interface end up, and so the interface's dipole. Melting eight pairs again in r²SCAN moved their mean barriers by up to 0.7 eV, and the standard errors leave that out.", "A stack has a gap if r²SCAN gives it over 0.3 eV at its one k-point. The others are averaged in, and the mean is unsound if they are the majority.", "By our own rule, a cell is partly crystallised if its cations' strongest Bragg peak is over half a perfect crystal's. Glassy ones have 0.15 to 0.4 of it, and some lie between.", "The hybrid's gaps of these glasses can miss those of real films by about 2 eV either way. Silica's is 9.9 eV against a measured 8.9 (Afanas'ev and Stesmans, 2000)."], "this_stack": {"electron_barrier_ev": 3.273, "hole_barrier_ev": 2.518, "r2scan_gap_at_one_k_point_ev": 1.377}, "mean_of_all_stacks": {"electron_barrier_ev": 3.241, "hole_barrier_ev": 2.546, "percent_with_a_gap": 100.0}, "partly_crystallised": false, "strongest_bragg_peak_of_the_cations": 0.214, "mean_atom_of_the_channel_faces": {"bonds_to_insulator_anions": 2.188, "bonds_to_insulator_cations": 0.438, "bonds_along_the_face": 0.0, "share_with_under_four_bonds": 0.0}, "largest_force_left_ev_angstrom": 0.122, "quench_ps": 14.1, "structure_from_learned_potential": {"lattice_angstrom": [[12.012, 0.0, 0.0], [0.0, 12.012, 0.0], [0.0, 0.0, 33.351]], "sites_fractional": [["In", 0.9901, 0.9832, 0.444], ["In", 0.1875, 0.222, 0.4613], ["In", 0.0171, 0.5209, 0.4432], ["In", 0.2441, 0.7548, 0.4479], ["In", 0.5371, 0.0345, 0.4444], ["In", 0.7773, 0.2827, 0.4472], ["In", 0.5698, 0.5549, 0.4596], ["In", 0.7658, 0.7874, 0.4458], ["P", 0.1333, 0.3736, 0.4078], ["As", 0.3621, 0.1361, 0.4134], ["P", 0.1249, 0.8746, 0.4017], ["As", 0.3932, 0.6267, 0.4131], ["P", 0.635, 0.4, 0.4083], ["As", 0.8749, 0.1311, 0.4036], ["P", 0.6301, 0.8893, 0.4015], ["As", 0.8766, 0.6413, 0.4034], ["In", 0.0097, 0.254, 0.3601], ["In", 0.2519, 0.0074, 0.3616], ["In", 0.0077, 0.7539, 0.3572], ["In", 0.2595, 0.5029, 0.3634], ["In", 0.5026, 0.2598, 0.3656], ["In", 0.7517, 0.0097, 0.357], ["In", 0.5044, 0.7512, 0.361], ["In", 0.7516, 0.5082, 0.359], ["P", 0.125, 0.125, 0.3151], ["As", 0.375, 0.375, 0.3151], ["P", 0.125, 0.625, 0.3151], ["As", 0.375, 0.875, 0.3151], ["P", 0.625, 0.125, 0.3151], ["As", 0.875, 0.375, 0.3151], ["P", 0.625, 0.625, 0.3151], ["As", 0.875, 0.875, 0.3151], ["In", 0.004, 0.0, 0.2701], ["In", 0.246, 0.25, 0.2701], ["In", 0.004, 0.5, 0.2701], ["In", 0.246, 0.75, 0.2701], ["In", 0.504, 0.0, 0.2701], ["In", 0.746, 0.25, 0.2701], ["In", 0.504, 0.5, 0.2701], ["In", 0.746, 0.75, 0.2701], ["P", 0.125, 0.375, 0.2251], ["As", 0.375, 0.125, 0.2251], ["P", 0.125, 0.875, 0.2251], ["As", 0.375, 0.625, 0.2251], ["P", 0.625, 0.375, 0.2251], ["As", 0.875, 0.125, 0.2251], ["P", 0.625, 0.875, 0.2251], ["As", 0.875, 0.625, 0.2251], ["In", 0.004, 0.25, 0.1801], ["In", 0.246, 0.0, 0.1801], ["In", 0.004, 0.75, 0.1801], ["In", 0.246, 0.5, 0.1801], ["In", 0.504, 0.25, 0.1801], ["In", 0.746, 0.0, 0.1801], ["In", 0.504, 0.75, 0.1801], ["In", 0.746, 0.5, 0.1801], ["P", 0.125, 0.125, 0.1351], ["As", 0.375, 0.375, 0.1351], ["P", 0.125, 0.625, 0.1351], ["As", 0.375, 0.875, 0.1351], ["P", 0.625, 0.125, 0.1351], ["As", 0.875, 0.375, 0.1351], ["P", 0.625, 0.625, 0.1351], ["As", 0.875, 0.875, 0.1351], ["In", 0.0106, 0.9992, 0.0874], ["In", 0.2438, 0.2495, 0.0883], ["In", 0.0127, 0.4959, 0.0888], ["In", 0.2475, 0.7443, 0.091], ["In", 0.506, 0.001, 0.0906], ["In", 0.7561, 0.2416, 0.0899], ["In", 0.5048, 0.4994, 0.0923], ["In", 0.7512, 0.7474, 0.0897], ["P", 0.1393, 0.3861, 0.0383], ["As", 0.3672, 0.1121, 0.0458], ["P", 0.135, 0.8674, 0.0457], ["As", 0.3833, 0.6253, 0.0467], ["P", 0.6196, 0.3625, 0.0517], ["As", 0.895, 0.1402, 0.0379], ["P", 0.6439, 0.8903, 0.0465], ["As", 0.8747, 0.612, 0.0428], ["In", 0.0075, 0.2879, 0.9886], ["In", 0.278, 0.9684, 0.9936], ["In", 0.9931, 0.7577, 0.0043], ["In", 0.2984, 0.4851, 0.9946], ["In", 0.4942, 0.2445, 0.0057], ["In", 0.7445, 0.0283, 0.9984], ["In", 0.52, 0.759, 0.0087], ["In", 0.717, 0.4955, 0.0072], ["O", 0.2891, 0.2802, 0.5883], ["O", 0.9465, 0.1688, 0.84], ["O", 0.2128, 0.4245, 0.5235], ["O", 0.4576, 0.7361, 0.6881], ["Sc", 0.7595, 0.6516, 0.7682], ["O", 0.5526, 0.9674, 0.5952], ["O", 0.0717, 0.8754, 0.6208], ["O", 0.757, 0.1922, 0.898], ["Sc", 0.8144, 0.171, 0.7807], ["Al", 0.6886, 0.9918, 0.7555], ["Al", 0.814, 0.1212, 0.6904], ["O", 0.7293, 0.5797, 0.822], ["Sc", 0.8678, 0.0704, 0.8885], ["O", 0.2177, 0.176, 0.881], ["Al", 0.0284, 0.9231, 0.9461], ["O", 0.9333, 0.7757, 0.562], ["O", 0.3053, 0.9159, 0.899], ["Sc", 0.3095, 0.7005, 0.6684], ["O", 0.4613, 0.4566, 0.5863], ["Al", 0.3901, 0.3138, 0.7764], ["Al", 0.3968, 0.4408, 0.7023], ["O", 0.7807, 0.4548, 0.6796], ["Al", 0.3224, 0.7252, 0.5649], ["Sc", 0.0982, 0.7092, 0.8143], ["O", 0.0754, 0.1316, 0.6009], ["Al", 0.6256, 0.9868, 0.547], ["Al", 0.9784, 0.4409, 0.908], ["O", 0.5568, 0.4674, 0.5134], ["O", 0.1119, 0.0154, 0.9741], ["Sc", 0.6226, 0.5229, 0.5762], ["O", 0.3299, 0.4241, 0.7483], ["Al", 0.1261, 0.6595, 0.9259], ["Sc", 0.1586, 0.5805, 0.5282], ["O", 0.6212, 0.6297, 0.9886], ["Sc", 0.0758, 0.5065, 0.6456], ["Al", 0.1843, 0.896, 0.7324], ["Al", 0.9828, 0.2092, 0.6312], ["Al", 0.6065, 0.9877, 0.6483], ["O", 0.1732, 0.733, 0.5619], ["Al", 0.2751, 0.2282, 0.7053], ["O", 0.1522, 0.2635, 0.7331], ["O", 0.0235, 0.0328, 0.9091], ["Sc", 0.4609, 0.8443, 0.919], ["O", 0.3008, 0.4041, 0.8951], ["Sc", 0.6205, 0.1123, 0.9211], ["Al", 0.3266, 0.2002, 0.5461], ["O", 0.0203, 0.3512, 0.6306], ["O", 0.0742, 0.9922, 0.7276], ["Al", 0.2558, 0.17, 0.83], ["O", 0.3068, 0.9909, 0.6209], ["O", 0.6154, 0.1223, 0.7493], ["O", 0.416, 0.3694, 0.972], ["O", 0.8972, 0.4133, 0.4673], ["O", 0.6159, 0.1798, 0.4611], ["O", 0.7886, 0.244, 0.7236], ["O", 0.5725, 0.693, 0.5681], ["O", 0.8926, 0.5897, 0.7458], ["Sc", 0.4645, 0.0433, 0.7317], ["O", 0.8429, 0.2354, 0.6185], ["Sc", 0.3789, 0.0735, 0.8955], ["Al", 0.1528, 0.109, 0.9325], ["Sc", 0.039, 0.1092, 0.5374], ["O", 0.6274, 0.8416, 0.6586], ["Al", 0.9409, 0.3304, 0.8332], ["Sc", 0.5883, 0.255, 0.5117], ["O", 0.2278, 0.8423, 0.8232], ["O", 0.8041, 0.8138, 0.7776], ["O", 0.0976, 0.7927, 0.7581], ["Sc", 0.1392, 0.4156, 0.7606], ["O", 0.2838, 0.2987, 0.8115], ["O", 0.5365, 0.9618, 0.5041], ["Al", 0.8837, 0.9072, 0.5332], ["O", 0.3836, 0.1976, 0.741], ["O", 0.935, 0.5632, 0.6172], ["Sc", 0.7713, 0.8307, 0.9208], ["Al", 0.3916, 0.9394, 0.5115], ["O", 0.3173, 0.8928, 0.4723], ["O", 0.2473, 0.5949, 0.9476], ["O", 0.1254, 0.2541, 0.9427], ["O", 0.5454, 0.4332, 0.7011], ["Al", 0.0681, 0.1415, 0.7191], ["O", 0.9095, 0.356, 0.9433], ["O", 0.48, 0.5427, 0.9154], ["O", 0.2954, 0.0893, 0.9473], ["O", 0.3378, 0.5364, 0.6696], ["O", 0.5846, 0.8968, 0.742], ["O", 0.0481, 0.472, 0.7093], ["O", 0.9621, 0.1469, 0.6791], ["O", 0.9, 0.8648, 0.9651], ["Sc", 0.8757, 0.4249, 0.7346], ["Al", 0.2759, 0.8018, 0.8698], ["O", 0.3601, 0.0641, 0.8314], ["Sc", 0.8788, 0.4123, 0.5259], ["Sc", 0.5389, 0.7237, 0.6267], ["Sc", 0.1363, 0.3379, 0.5682], ["O", 0.973, 0.1518, 0.7627], ["Al", 0.4058, 0.9716, 0.5868], ["O", 0.8706, 0.4531, 0.8702], ["Al", 0.021, 0.0811, 0.8055], ["Sc", 0.7538, 0.3563, 0.9059], ["O", 0.645, 0.1325, 0.5495], ["O", 0.1277, 0.6563, 0.6688], ["O", 0.8709, 0.0558, 0.5447], ["Al", 0.2738, 0.9698, 0.8047], ["Sc", 0.9416, 0.8921, 0.7417], ["O", 0.3332, 0.6134, 0.5314], ["Sc", 0.3342, 0.4152, 0.6224], ["O", 0.4855, 0.2074, 0.9073], ["O", 0.9673, 0.9461, 0.8044], ["Sc", 0.0427, 0.6397, 0.728], ["O", 0.825, 0.9082, 0.8705], ["O", 0.0597, 0.3621, 0.8725], ["O", 0.7209, 0.0713, 0.6555], ["O", 0.0233, 0.5627, 0.9272], ["O", 0.3821, 0.8549, 0.5541], ["Al", 0.1839, 0.3141, 0.8967], ["O", 0.1879, 0.4784, 0.602], ["O", 0.3736, 0.061, 0.5447], ["O", 0.0436, 0.9394, 0.5371], ["O", 0.2059, 0.8492, 0.6834], ["O", 0.6568, 0.6591, 0.7184], ["Al", 0.8325, 0.9044, 0.8183], ["O", 0.7488, 0.0218, 0.8038], ["O", 0.7277, 0.8745, 0.5416], ["O", 0.6134, 0.7823, 0.9325], ["O", 0.4027, 0.8522, 0.976], ["O", 0.1825, 0.6855, 0.8768], ["O", 0.092, 0.7873, 0.9479], ["O", 0.5338, 0.3382, 0.7854], ["Sc", 0.3917, 0.4515, 0.5324], ["Al", 0.681, 0.7307, 0.5358], ["Sc", 0.6256, 0.3074, 0.7344], ["O", 0.1646, 0.0753, 0.8065], ["O", 0.9884, 0.3812, 0.7863], ["O", 0.8153, 0.0105, 0.7278], ["O", 0.3435, 0.3238, 0.674], ["Al", 0.0693, 0.8312, 0.5706], ["O", 0.7932, 0.3048, 0.8166], ["Al", 0.9067, 0.6308, 0.5703], ["Sc", 0.8464, 0.4092, 0.6268], ["Sc", 0.165, 0.0204, 0.6383], ["O", 0.1306, 0.5824, 0.7775], ["O", 0.422, 0.2803, 0.5188], ["Sc", 0.3325, 0.5773, 0.8962], ["O", 0.717, 0.4408, 0.7563], ["O", 0.1321, 0.6317, 0.4719], ["O", 0.7554, 0.0019, 0.936], ["O", 0.8795, 0.884, 0.4794], ["O", 0.7778, 0.6639, 0.9007], ["O", 0.7564, 0.2939, 0.5109], ["O", 0.0569, 0.113, 0.4757], ["Sc", 0.4681, 0.3707, 0.9121], ["O", 0.6165, 0.3944, 0.8741], ["O", 0.6568, 0.6981, 0.4838], ["Sc", 0.6297, 0.6072, 0.9285], ["O", 0.9894, 0.5418, 0.5386], ["O", 0.3699, 0.7146, 0.6142], ["O", 0.6906, 0.4506, 0.9483], ["Sc", 0.6653, 0.4166, 0.8166], ["O", 0.9503, 0.6763, 0.8359], ["O", 0.3075, 0.9509, 0.754], ["O", 0.964, 0.7857, 0.6965], ["O", 0.1936, 0.1227, 0.6834], ["Sc", 0.7998, 0.1966, 0.5619], ["Al", 0.0764, 0.7937, 0.6638], ["Al", 0.5841, 0.7875, 0.7065], ["O", 0.6194, 0.5792, 0.6368], ["O", 0.6173, 0.1438, 0.98], ["Al", 0.8393, 0.6036, 0.8576], ["O", 0.1915, 0.2015, 0.5249], ["O", 0.399, 0.7268, 0.8788], ["O", 0.7555, 0.4127, 0.5775], ["O", 0.5215, 0.9891, 0.9033], ["Al", 0.6534, 0.533, 0.6865], ["O", 0.7695, 0.6218, 0.5521], ["O", 0.4931, 0.0325, 0.6771], ["O", 0.9697, 0.2813, 0.5466]]}, "structure_after_r2scan": {"lattice_angstrom": [[12.012, 0.0, 0.0], [0.0, 12.012, 0.0], [0.0, 0.0, 33.351]], "sites_fractional": [["In", 0.9818, 0.9748, 0.445], ["In", 0.1775, 0.2164, 0.4626], ["In", 0.007, 0.5115, 0.4436], ["In", 0.2342, 0.7464, 0.4481], ["In", 0.5271, 0.027, 0.4443], ["In", 0.7668, 0.2745, 0.4469], ["In", 0.5614, 0.5459, 0.4596], ["In", 0.7564, 0.7801, 0.4463], ["P", 0.1281, 0.368, 0.4083], ["As", 0.3548, 0.1334, 0.4138], ["P", 0.1191, 0.8703, 0.4019], ["As", 0.3868, 0.6217, 0.4133], ["P", 0.6293, 0.3958, 0.4074], ["As", 0.8707, 0.1259, 0.404], ["P", 0.6243, 0.8848, 0.4013], ["As", 0.8713, 0.6373, 0.4039], ["In", 0.0054, 0.2498, 0.3606], ["In", 0.248, 0.0033, 0.3622], ["In", 0.0029, 0.7494, 0.3574], ["In", 0.2541, 0.4986, 0.3638], ["In", 0.4984, 0.2552, 0.366], ["In", 0.748, 0.0055, 0.3574], ["In", 0.4994, 0.7464, 0.3613], ["In", 0.7486, 0.505, 0.3592], ["P", 0.125, 0.125, 0.3151], ["As", 0.375, 0.375, 0.3151], ["P", 0.125, 0.625, 0.3151], ["As", 0.375, 0.875, 0.3151], ["P", 0.625, 0.125, 0.3151], ["As", 0.875, 0.375, 0.3151], ["P", 0.625, 0.625, 0.3151], ["As", 0.875, 0.875, 0.3151], ["In", 0.004, 0.0, 0.2701], ["In", 0.246, 0.25, 0.2701], ["In", 0.004, 0.5, 0.2701], ["In", 0.246, 0.75, 0.2701], ["In", 0.504, 0.0, 0.2701], ["In", 0.746, 0.25, 0.2701], ["In", 0.504, 0.5, 0.2701], ["In", 0.746, 0.75, 0.2701], ["P", 0.125, 0.375, 0.2251], ["As", 0.375, 0.125, 0.2251], ["P", 0.125, 0.875, 0.2251], ["As", 0.375, 0.625, 0.2251], ["P", 0.625, 0.375, 0.2251], ["As", 0.875, 0.125, 0.2251], ["P", 0.625, 0.875, 0.2251], ["As", 0.875, 0.625, 0.2251], ["In", 0.004, 0.25, 0.1801], ["In", 0.246, 0.0, 0.1801], ["In", 0.004, 0.75, 0.1801], ["In", 0.246, 0.5, 0.1801], ["In", 0.504, 0.25, 0.1801], ["In", 0.746, 0.0, 0.1801], ["In", 0.504, 0.75, 0.1801], ["In", 0.746, 0.5, 0.1801], ["P", 0.125, 0.125, 0.1351], ["As", 0.375, 0.375, 0.1351], ["P", 0.125, 0.625, 0.1351], ["As", 0.375, 0.875, 0.1351], ["P", 0.625, 0.125, 0.1351], ["As", 0.875, 0.375, 0.1351], ["P", 0.625, 0.625, 0.1351], ["As", 0.875, 0.875, 0.1351], ["In", 0.0109, 0.9978, 0.0872], ["In", 0.2441, 0.2482, 0.0879], ["In", 0.0128, 0.4957, 0.0886], ["In", 0.2497, 0.7411, 0.0904], ["In", 0.5053, 0.0008, 0.0901], ["In", 0.7572, 0.2396, 0.0898], ["In", 0.5035, 0.5007, 0.0915], ["In", 0.7515, 0.7455, 0.0892], ["P", 0.1376, 0.3836, 0.0381], ["As", 0.3612, 0.1062, 0.0453], ["P", 0.1315, 0.8624, 0.0456], ["As", 0.386, 0.6268, 0.0444], ["P", 0.6149, 0.3563, 0.0525], ["As", 0.8939, 0.1373, 0.0374], ["P", 0.6422, 0.8879, 0.046], ["As", 0.871, 0.6061, 0.0423], ["In", 0.0028, 0.285, 0.9886], ["In", 0.2689, 0.9621, 0.993], ["In", 0.9876, 0.7531, 0.0043], ["In", 0.296, 0.4825, 0.9946], ["In", 0.4891, 0.2396, 0.0062], ["In", 0.7403, 0.0269, 0.9986], ["In", 0.5237, 0.7598, 0.0042], ["In", 0.7128, 0.4861, 0.0071], ["O", 0.2767, 0.2716, 0.5884], ["O", 0.9324, 0.1607, 0.8398], ["O", 0.1994, 0.4139, 0.5225], ["O", 0.4415, 0.7264, 0.6875], ["Sc", 0.7411, 0.6401, 0.7683], ["O", 0.5384, 0.9577, 0.5948], ["O", 0.0549, 0.8632, 0.6207], ["O", 0.7454, 0.1829, 0.8977], ["Sc", 0.801, 0.1611, 0.7808], ["Al", 0.6691, 0.9855, 0.7548], ["Al", 0.7972, 0.1126, 0.6906], ["O", 0.7168, 0.5691, 0.8224], ["Sc", 0.8555, 0.0609, 0.8886], ["O", 0.2063, 0.1671, 0.8806], ["Al", 0.02, 0.9152, 0.9454], ["O", 0.9194, 0.765, 0.5614], ["O", 0.2961, 0.9064, 0.8973], ["Sc", 0.293, 0.6911, 0.6679], ["O", 0.4471, 0.4473, 0.5851], ["Al", 0.374, 0.3033, 0.7758], ["Al", 0.3802, 0.4307, 0.7018], ["O", 0.7639, 0.4437, 0.6798], ["Al", 0.3097, 0.7155, 0.5643], ["Sc", 0.0861, 0.6978, 0.8142], ["O", 0.0603, 0.121, 0.6012], ["Al", 0.6125, 0.978, 0.5469], ["Al", 0.9683, 0.4325, 0.9076], ["O", 0.5444, 0.4568, 0.5126], ["O", 0.102, 0.0087, 0.9735], ["Sc", 0.6081, 0.5124, 0.5756], ["O", 0.3143, 0.4143, 0.7479], ["Al", 0.1175, 0.6507, 0.9258], ["Sc", 0.1458, 0.5707, 0.5283], ["O", 0.6183, 0.6202, 0.9889], ["Sc", 0.0609, 0.4956, 0.6453], ["Al", 0.1661, 0.8854, 0.7325], ["Al", 0.9677, 0.199, 0.6312], ["Al", 0.5906, 0.9766, 0.6479], ["O", 0.1605, 0.7235, 0.5615], ["Al", 0.2579, 0.2181, 0.7044], ["O", 0.135, 0.2542, 0.7317], ["O", 0.0132, 0.0239, 0.9083], ["Sc", 0.4494, 0.8358, 0.9178], ["O", 0.2913, 0.3951, 0.8947], ["Sc", 0.6099, 0.1031, 0.9214], ["Al", 0.3145, 0.1905, 0.5467], ["O", 0.006, 0.3405, 0.6302], ["O", 0.0561, 0.9811, 0.7272], ["Al", 0.2412, 0.1592, 0.8294], ["O", 0.288, 0.9767, 0.6192], ["O", 0.5945, 0.1133, 0.7473], ["O", 0.4101, 0.3636, 0.9725], ["O", 0.8864, 0.4047, 0.4672], ["O", 0.6057, 0.1729, 0.4603], ["O", 0.7726, 0.2346, 0.7243], ["O", 0.5588, 0.6823, 0.5675], ["O", 0.8752, 0.5795, 0.7462], ["Sc", 0.4455, 0.0327, 0.73], ["O", 0.8283, 0.2255, 0.6184], ["Sc", 0.3694, 0.0653, 0.8944], ["Al", 0.1427, 0.1015, 0.9317], ["Sc", 0.0263, 0.0994, 0.5378], ["O", 0.6126, 0.8307, 0.6582], ["Al", 0.9274, 0.3216, 0.8331], ["Sc", 0.5759, 0.2466, 0.511], ["O", 0.2163, 0.8306, 0.8224], ["O", 0.788, 0.8022, 0.7781], ["O", 0.08, 0.7826, 0.7585], ["Sc", 0.1234, 0.4058, 0.7598], ["O", 0.2676, 0.2879, 0.8108], ["O", 0.5253, 0.9539, 0.5035], ["Al", 0.8708, 0.8982, 0.5334], ["O", 0.3666, 0.1882, 0.74], ["O", 0.9203, 0.5516, 0.6167], ["Sc", 0.7598, 0.8231, 0.9218], ["Al", 0.3805, 0.9312, 0.5111], ["O", 0.3053, 0.8862, 0.4719], ["O", 0.2396, 0.5876, 0.9473], ["O", 0.1174, 0.2472, 0.9422], ["O", 0.5289, 0.4224, 0.7007], ["Al", 0.0519, 0.1306, 0.7187], ["O", 0.9004, 0.3471, 0.9429], ["O", 0.4694, 0.5346, 0.9161], ["O", 0.2855, 0.0804, 0.9462], ["O", 0.3216, 0.5268, 0.6692], ["O", 0.5678, 0.8876, 0.7411], ["O", 0.0297, 0.4621, 0.7088], ["O", 0.9453, 0.1376, 0.6792], ["O", 0.8926, 0.8568, 0.9648], ["Sc", 0.8594, 0.4153, 0.7352], ["Al", 0.2659, 0.7911, 0.8688], ["O", 0.347, 0.0553, 0.83], ["Sc", 0.8658, 0.4026, 0.5258], ["Sc", 0.5239, 0.7127, 0.6262], ["Sc", 0.1231, 0.3276, 0.5681], ["O", 0.9591, 0.1425, 0.7626], ["Al", 0.3912, 0.9607, 0.5866], ["O", 0.8589, 0.4444, 0.8704], ["Al", 0.006, 0.0715, 0.8055], ["Sc", 0.7442, 0.3468, 0.9064], ["O", 0.6319, 0.1237, 0.5491], ["O", 0.1117, 0.6458, 0.6685], ["O", 0.8578, 0.0466, 0.5446], ["Al", 0.26, 0.9594, 0.8043], ["Sc", 0.9227, 0.8813, 0.742], ["O", 0.3203, 0.6035, 0.5308], ["Sc", 0.3209, 0.4071, 0.6218], ["O", 0.4753, 0.1984, 0.9079], ["O", 0.9473, 0.9391, 0.8043], ["Sc", 0.0249, 0.6292, 0.728], ["O", 0.8081, 0.9005, 0.8704], ["O", 0.0483, 0.3532, 0.8718], ["O", 0.7035, 0.0617, 0.6559], ["O", 0.0153, 0.5529, 0.9274], ["O", 0.3707, 0.8447, 0.5533], ["Al", 0.1736, 0.3061, 0.8959], ["O", 0.1733, 0.4687, 0.6013], ["O", 0.3619, 0.0515, 0.5447], ["O", 0.0304, 0.9294, 0.5372], ["O", 0.1877, 0.839, 0.6834], ["O", 0.6402, 0.6484, 0.7177], ["Al", 0.8128, 0.8964, 0.8181], ["O", 0.7286, 0.0127, 0.8031], ["O", 0.7146, 0.8654, 0.5415], ["O", 0.6006, 0.7737, 0.9361], ["O", 0.3947, 0.8479, 0.9749], ["O", 0.1727, 0.6751, 0.8764], ["O", 0.0852, 0.7798, 0.9473], ["O", 0.5177, 0.328, 0.7854], ["Sc", 0.3783, 0.4414, 0.5312], ["Al", 0.6683, 0.721, 0.5358], ["Sc", 0.6092, 0.2983, 0.7346], ["O", 0.1494, 0.0634, 0.8068], ["O", 0.9736, 0.3719, 0.786], ["O", 0.7977, 0.0028, 0.7281], ["O", 0.3267, 0.3142, 0.6734], ["Al", 0.0552, 0.8203, 0.5704], ["O", 0.7796, 0.2967, 0.8163], ["Al", 0.8927, 0.6203, 0.5701], ["Sc", 0.8311, 0.3989, 0.6269], ["Sc", 0.1483, 0.0072, 0.6385], ["O", 0.1155, 0.5716, 0.7765], ["O", 0.4087, 0.2703, 0.5186], ["Sc", 0.3232, 0.5679, 0.8957], ["O", 0.6995, 0.433, 0.7563], ["O", 0.1218, 0.6234, 0.4718], ["O", 0.7462, 0.9938, 0.9367], ["O", 0.8686, 0.8775, 0.4794], ["O", 0.7648, 0.657, 0.9004], ["O", 0.744, 0.285, 0.5104], ["O", 0.0487, 0.105, 0.4761], ["Sc", 0.4584, 0.3621, 0.9124], ["O", 0.6059, 0.3859, 0.8747], ["O", 0.6478, 0.6887, 0.4836], ["Sc", 0.6202, 0.5967, 0.929], ["O", 0.9761, 0.5326, 0.5383], ["O", 0.3555, 0.7034, 0.6137], ["O", 0.6796, 0.4413, 0.9485], ["Sc", 0.6509, 0.4072, 0.8169], ["O", 0.9389, 0.6652, 0.8362], ["O", 0.2903, 0.9406, 0.7534], ["O", 0.9477, 0.7747, 0.6968], ["O", 0.1785, 0.1101, 0.6835], ["Sc", 0.7863, 0.1879, 0.5615], ["Al", 0.0589, 0.7825, 0.6638], ["Al", 0.5678, 0.7774, 0.7059], ["O", 0.6037, 0.5677, 0.6364], ["O", 0.6117, 0.1398, 0.9801], ["Al", 0.8267, 0.5947, 0.8576], ["O", 0.1792, 0.1918, 0.5259], ["O", 0.3893, 0.7171, 0.8776], ["O", 0.7421, 0.4024, 0.5772], ["O", 0.5122, 0.98, 0.9021], ["Al", 0.6371, 0.5222, 0.6861], ["O", 0.7557, 0.6112, 0.552], ["O", 0.4738, 0.0189, 0.6753], ["O", 0.9566, 0.2711, 0.5466]]}, "definitions": "The barrier for holes is the channel's valence edge less the insulator's, and that for electrons is the insulator's conduction edge less the channel's. By our own rule, the glass's valence edge passes over one filled level for every 20 anions, which in oxides usually puts it 0.2 to 0.7 eV under the highest, and with nitrogen can put it further. Its conduction edge passes over up to as many empty levels that are spread over fewer than ten atoms.", "run_times": ["r²SCAN and HSE06 on the channel's crystal in our DFT code (8 atoms): 118 s on 16 vCPUs (AMD EPYC).", "melt, quench and vibrations of the glass with PET-MAD, 6 runs (115 atoms): 2,733 to 3,621 s each on 4 vCPUs (AMD EPYC).", "r²SCAN relaxation of the glass in our DFT code, 6 runs (115 atoms): 91 to 997 s each on 16 vCPUs (AMD EPYC, Intel Xeon).", "levels of the glass in our DFT code, once with HSE06 and twice with dielectric-dependent PBE0, 6 runs (115 atoms): 231 to 349 s each on 16 vCPUs (AMD EPYC, Intel Xeon).", "melt and quench of the insulator on the channel with PET-MAD, 10 runs (265 atoms): 601 to 2,097 s each on 16 vCPUs (AMD EPYC, Intel Xeon).", "r²SCAN relaxation of the stack in our DFT code, 10 runs (265 atoms): 243 to 558 s each on 16 vCPUs (AMD EPYC, Intel Xeon)."]}